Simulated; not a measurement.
{"formula": "Sc2Mn5B4", "space_group": "Fmmm", "property": "magnetic moments under pressure", "method": {"name": "r²SCAN, from cells of slightly less and more volume with the shape and atoms relaxed, at 0 K", "program": "dft", "known_error": "In our tests of r²SCAN on three strongly magnetic metals, the net moment's fall with pressure was within 12% of the measured one in two of them, but three times too small in YFe₂, and in 29 crystals whose d ln m/d ln V was 1 or more, another meta-GGA found no magnetic order in half, and typically differed by a factor of two in the rest."}, "notes": ["r²SCAN can give V, Cr or Mn moments that are too large, or that the real metal lacks, and may then make it far too soft. In one test, on ten metals in which a third or more of the atoms were of those elements and had at least 1 μB, three bulk moduli were 24 to 43% below the measured ones, and the rest within 18%.", "The remaining notes are on the crystal's structure and ground state.", "r²SCAN can give a metal moments that are too large, or that the real one lacks, and can choose the wrong order."], "values": {"log_moment_slope_with_log_volume": 1.43, "hydrostatic_bulk_modulus_GPa": 159}, "structure": {"cell": {"a": 4.978, "b": 9.326, "c": 10.864}, "sites": [["Sc", "8i", 0, 0, 0.3546], ["Mn", "4a", 0, 0, 0], ["Mn", "8e", 0.25, 0.25, 0], ["Mn", "8f", 0.25, 0.25, 0.25], ["B", "16m", 0, 0.1404, 0.1396]], "relaxed_in": "r²SCAN", "starting_structure": "a guess, made by putting other elements into a known structure and scaling its cell"}, "ground_state": {"method": "r²SCAN", "program": "dft", "energy_above_hull_meV_per_atom": 169, "magnetic_order": "ferromagnetic"}, "notes_on_the_results": {"notes": ["With 2% less and more volume (steps of 0.02 in ln V), and the shape and atoms relaxed, in the same magnetic order, the pressure changes by +3.38 and −2.99 GPa, which is a bulk modulus of 159 GPa. Each 1% of volume changes a by 0.41%, b by 0.44% and c by 0.15%.", "The integral of the spin density's size, which is 1.11 μB per atom, changes by −2.71% when squeezed and by +3.02% when stretched, so d ln m/d ln V is 1.43. The net moment changes by −0.147 and +0.174 μB per formula unit."]}, "run_times": {"this_property": ["r²SCAN relaxation in a fixed cell, 6 runs (11 atoms, 720 k-points, spin-polarised): from 26 s to 49 s (both of those: 4 steps) on 16 vCPUs, summing to 3.8 min."]}}